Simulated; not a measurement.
{"property": "XPS core-level shifts at a defect", "host": "bixbyite In₂O₃", "formula": "In2O3", "space_group": "Ia-3", "defect": "an interstitial F", "symbol": "F_i(-1)", "charge": -1, "series": ["Core-level shifts of F in bixbyite In₂O₃", "Core-level shifts of the host's atoms around an interstitial guest in bixbyite In₂O₃"], "method": "Every value is calculated by DFT, and not measured, in the plane-wave PAW program VASP 6.6.1. The cell has 160 sites, on a lattice from r²SCAN in our DFT code, with one mean-value k-point, a cutoff of 410 eV and the PAW files F, In_d and O. The start is the lowest state of this charge in an earlier search of many sites, shapes and spins, in r²SCAN and HSE06. Its relaxation is in the meta-GGA r²SCAN, as a closed shell. That state's bonds, charges and core levels are used to choose at most three atoms, within 5.5 Å of the defect. On that structure, r²SCAN, the screened hybrid HSE06 and the GGA PBEsol give each one's binding energy as the difference of two total energies (ΔSCF), without and with a whole core hole. Its electron leaves the cell, the valence electrons relax, and the atoms and the other core electrons are held. The hole has no spin, and there is no spin–orbit coupling. Such an energy holds a constant of the PAW file, so only its shift is given, from a reference in the same supercell. Our own code aligns each cell with the perfect one by its far atoms' core levels, and takes out the potential of a charged defect's images, as Kumagai and Oba's point charges (Phys. Rev. B 89, 195205) in the crystal's calculated static permittivity. Bader charges are from critic2, with the smooth valence density summed in the whole density's basins, so they can differ from all-electron ones. The warm-ups start from neutral atoms' density, which in a charged cell draws a harmless warning from VASP's mixer (BRMIX).", "definitions": "A positive shift is to a higher binding energy. It's that between two peaks of one sample, with one Fermi level, in the limit of few defects. A defect that moves the Fermi level also moves all the peaks together, which isn't counted. A charged defect's own potential is counted, with no screening by free carriers or by a nearby defect of the other sign. The initial-state part is from the Kohn–Sham core level in the ground state, and the screening part is the rest, which is negative where the electrons screen the hole better than at the reference. The final state is the one that an SCF with a closed shell reached, and there are no satellites, widths or intensities. Few atoms lie beside a dilute defect, so a shift doesn't show that its peak could be seen. A small v is a vacancy.", "lab_check": "This method missed its lab check, whose mark was a mean miss of 25%. On 36 shifts of a host's atom with one or two known bonds changed, r²SCAN's mean miss was 0.63 eV, or 56% of the measured shifts' mean size (59% in HSE06 and 52% in PBEsol). Of the 34 that were measured at 0.3 eV or more, it gave 33 the right sign and 1 almost no shift, but it gave the smaller shift of Si–H in silicon the wrong sign. All are lines of O, C, Si, Ge or As, so no metal's line was checked, and none was measured at a lone defect in a bulk crystal. They are of the same bond at a surface, at an interface or in a film, where its strain, screening and charge differ. Our shift was too large in 13 of the 14 where our defect was charged (mostly O–H), and too small in 15 of the 22 where it was neutral. On 6 shifts between two forms of a guest, mostly in heavily doped or implanted samples, r²SCAN's mean miss was 2.55 eV (89%), with every sign right. Most of that miss is from two shifts in SiO₂ between forms of opposite charge, which it made about 2.5 times too large.", "known_error": "In our tests in r²SCAN, a cell about twice as large moved 35 shifts at 16 charged defects by a mean 0.02 eV (1.5% of their mean size) and at most 0.08, and 12 shifts at 6 neutral ones by a mean 0.04 eV (6%) and at most 0.15, at a deep defect in silicon. A cutoff of 600 eV with harder PAW files for the light elements moved 20 shifts by a mean 0.01 eV (0.7%). Like atoms' core levels in the perfect cells differ by up to 0.04 eV, and mostly by under 0.01, so a shift of under 0.1 eV means little. Searching 61 defects again, with three times the random moves, found a lower state at 7 of their 183 stable charges (4%).", "lines": [{"line": "F 1s", "atom": "F1", "which": "the defect's own F", "neighbours_in_r²SCAN": "4 In at 2.23 to 2.44 Å and 6 O at 2.45 to 2.55 Å", "Bader_charge_in_r²SCAN_e": -0.81, "against": "the line of F_O(+1) in the same crystal", "shift_eV": {"r²SCAN": -2.14, "HSE06": -2.19, "PBEsol": -1.96}, "agreement_between_methods": "The three methods agree on the sign. They span 0.23 eV, or 11% of their mean size.", "parts_in_r²SCAN_eV": {"initial_state": -2.32, "screening": 0.18}, "alignment_and_images_included_in_r²SCAN_eV": -0.54, "reference_sites_in_r²SCAN": [{"neighbours": "4 In at 2.23 to 2.42 Å and 5 O at 2.75 to 2.84 Å", "Bader_charge_e": -0.81}]}, {"line": "In 3d", "atom": "In3", "which": "the In whose bonds the defect changes most, or one of several such, which is on or near a site of its own, 2.2 Å from the nearest part of the defect", "neighbours_in_r²SCAN": "6 O at 2.15 to 2.32 Å and 1 F at 2.23 Å", "Bader_charge_in_r²SCAN_e": 1.98, "against": "the line of In on the same kind of site in the perfect crystal", "shift_eV": {"r²SCAN": -0.33, "HSE06": -0.35, "PBEsol": -0.34}, "shift_from_the_mean_line_of_all_its_sites_eV": {"r²SCAN": -0.32, "HSE06": -0.34, "PBEsol": -0.33}, "agreement_between_methods": "The three methods agree on the sign. They span 0.02 eV, or 6% of their mean size.", "parts_in_r²SCAN_eV": {"initial_state": -0.38, "screening": 0.05}, "alignment_and_images_included_in_r²SCAN_eV": -0.24, "reference_sites_in_r²SCAN": [{"share": 0.25, "neighbours": "6 O at 2.18 Å", "Bader_charge_e": 1.94, "shift_from_the_mean_eV": -0.04}, {"is_this_atom's": true, "share": 0.75, "neighbours": "6 O at 2.13 to 2.23 Å", "Bader_charge_e": 1.93, "shift_from_the_mean_eV": 0.01}]}, {"line": "O 1s", "atom": "O7", "which": "of the O at and around the defect, the one with the largest initial-state shift, which is on or near a site of its own, 2.4 Å from the nearest part of the defect", "neighbours_in_r²SCAN": "4 In at 2.09 to 2.32 Å and 1 F at 2.45 Å", "Bader_charge_in_r²SCAN_e": -1.27, "against": "the line of O in the perfect crystal", "shift_eV": {"r²SCAN": -0.69, "HSE06": -0.7, "PBEsol": -0.64}, "agreement_between_methods": "The three methods agree on the sign. They span 0.06 eV, or 9% of their mean size.", "parts_in_r²SCAN_eV": {"initial_state": -0.78, "screening": 0.09}, "alignment_and_images_included_in_r²SCAN_eV": -0.24, "reference_sites_in_r²SCAN": [{"neighbours": "4 In at 2.13 to 2.23 Å", "Bader_charge_e": -1.29}]}], "structure_in_r²SCAN": {"shape": "One F lies between the sites, with 4 In at 2.23 to 2.44 Å and 6 O at 2.45 to 2.55 Å.", "largest_force_eV_per_Å": 0.03, "triplet_above_the_closed_shell_at_this_structure_and_k_point_eV": 2.31, "nearest_and_most_shifted_atoms": {"columns": "atom, x, y and z (Å from the defect's middle), Bader charge (e), and initial-state shift (eV; F 1s, In 3d and O 1s) from its own site in the perfect crystal, or for one of the defect's own atoms from its reference", "rows": ["F1 0.000 0.000 0.000 -0.81 -2.32", "In2 1.377 1.422 -1.025 +1.98 -0.37", "In3 1.025 -1.377 1.422 +1.98 -0.38", "In4 -1.422 -1.025 -1.377 +1.98 -0.37", "In5 -1.406 1.406 1.406 +1.97 -0.20", "O6 -0.603 -2.368 0.104 -1.27 -0.77", "O7 2.369 0.104 0.604 -1.27 -0.78", "O8 -0.104 0.604 -2.369 -1.27 -0.77", "O9 -0.026 0.124 2.548 -1.28 -0.49", "O10 -2.548 0.027 0.125 -1.28 -0.49", "O11 -0.124 2.548 0.027 -1.28 -0.49", "O12 2.237 -2.632 0.048 -1.29 -0.31", "O13 -0.048 -2.237 -2.633 -1.29 -0.31", "O14 2.633 0.048 -2.237 -1.29 -0.31", "In15 3.626 -1.055 -0.700 +1.93 -0.37", "In16 1.055 -0.700 -3.626 +1.93 -0.37", "In17 -1.492 1.491 -3.649 +1.93 -0.43", "In18 3.650 1.492 1.491 +1.94 -0.43"]}, "references": {"F_O(+1)": "One F lies on a 4-fold site of O, with 4 In at 2.23 to 2.42 Å and 5 O at 2.75 to 2.84 Å."}, "primitive_cell_Å": ["5.0785 5.0785 5.0785", "5.0785 -5.0785 -5.0785", "-5.0785 5.0785 -5.0785"], "supercell_matrix": [[-1, 1, 0], [-1, -1, -2], [-1, -2, -1]], "nearest_image_Å": 14.4}, "run_times": ["r²SCAN relaxation in VASP, with core levels and a triplet's single point, 2 runs (160 to 161 atoms): 1,466 to 1,747 s each on 16 vCPUs (AMD EPYC).", "r²SCAN relaxation of the perfect cell in VASP, with core levels and Bader charges (160 atoms): 545 s on 16 vCPUs (AMD EPYC).", "r²SCAN single point in VASP, and its Bader charges in critic2, 3 runs (160 to 161 atoms): 414 to 965 s each on 16 vCPUs (AMD EPYC).", "r²SCAN single points without a core hole and with each, in VASP, from a semilocal warm-up, 4 runs (160 to 161 atoms): 810 to 3,026 s each on 16 vCPUs (AMD EPYC, Intel Xeon).", "HSE06 single point without a core hole, in VASP, from a semilocal warm-up, 3 runs (160 to 161 atoms): 1,614 to 2,511 s each on 16 vCPUs (AMD EPYC, Intel Xeon).", "HSE06 single point with a core hole, in VASP, from a semilocal warm-up, 7 runs (160 to 161 atoms): 1,408 to 2,764 s each on 16 vCPUs (AMD EPYC, Intel Xeon).", "PBEsol single points without a core hole and with each, in VASP, from a semilocal warm-up, 4 runs (160 to 161 atoms): 446 to 1,126 s each on 16 vCPUs (AMD EPYC).", "PBEsol single point without a core hole, in VASP, from a semilocal warm-up (160 atoms): 215 s on 16 vCPUs (AMD EPYC)."]}